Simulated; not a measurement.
{"material": "amorphous SiO₂/largely crystalline HfO₂ with an oxide layer of 50% Ba and 50% Po", "family": "dipole layers between amorphous silica and largely crystalline hafnia", "design": {"dopant": "Ba", "codopant": "Po", "share": 50}, "added_cations_1e14_per_cm2": {"Ba": 3.63, "Po": 3.63}, "method": "Learned potentials made this structure. NEP89 quenched the two films, and PET-MAD relaxed them, and then, with every mass set to 25 u, melted the middle of the stack at 5000 K, held it at 3200 K for 4.5 ps, cooled it to 1400 K in 9 ps and then to 100 K, and relaxed it. r²SCAN at 500 eV (PAW, Γ point, dipole correction) then relaxed it for up to 12 steps, towards 0.12 eV/Å. Atoms tagged 0 stayed where the potentials put them, and those tagged 2 moved as one body. The undoped stacks' and crystalline oxides' values were calculated beforehand in the DFT code, with the same PAW files. A threshold shift is the vacuum step of a blank, which is the same stack with a layer of HfO₂, less this stack's.", "check_against_measurements": "This method missed its check: for six elements, differences between mean shifts were 0.32 V off, where 0.25 was allowed and predicting no change gives 0.44. That supports a large change's direction, and not its size. The other quantities are unchecked. No measured shift was compared for Ba. No measured shift was compared for Po.", "limits": "There is no silicon channel, gate metal or fixed charge, and the layer was put at the interface by hand. The potentials have no explicit long-range electrostatics. PET-MAD's energies favour large dipoles more than r²SCAN's do, so it probably exaggerates differences between layers. The slab's free faces can set its gap. The melt's height is fixed by an assumed volume for each oxide, which the added thickness mostly repeats.", "note": "This is one small glass. Its step scatters from glass to glass by 0.6 to 1.2 V, depending on the layer, so only the mean of many is a prediction. A state's shares are as the DFT code divides it among the atoms, and another division would give other shares.", "zero_of_the_shifts": "The blank only adds HfO₂ to HfO₂, which should shift nothing, yet its vacuum step lies 0.26 ± 0.05 V from that of the stack with no layer, for an unknown cause. So the zero of these shifts is unsure by about that much, and those from the blank were mostly more negative than the measured ones.", "threshold_shift_of_all_cells_V": {"mean": -1.152, "standard_error": 0.073, "cells": 127, "mean_from_the_stack_with_no_layer": -0.888}, "r2SCAN": {"vacuum_step_hafnia_less_silica_eV": 0.105, "slab_gap_eV": 3.406, "highest_filled_state_shares": {"O": 0.93, "Si": 0.0, "Hf": 0.06, "Ba": 0.01, "Po": 0.0}, "lowest_empty_state_shares": {"O": 0.48, "Si": 0.02, "Hf": 0.03, "Ba": 0.01, "Po": 0.47}, "threshold_shift_V": -1.625, "largest_force_left_eV_per_angstrom": 0.117, "dopants": {"Ba": {"effective_coordination_number": 5.02, "oxygen_bond_angstrom": 2.683, "share_of_its_oxygens_on_Si": 0.56, "share_of_its_oxygens_on_Hf": 0.33}, "Po": {"effective_coordination_number": 3.69, "oxygen_bond_angstrom": 2.104, "share_of_its_oxygens_on_Si": 0.31, "share_of_its_oxygens_on_Hf": 0.5}}, "Si_O_Si_bridges": 43, "oxygens_on_one_Si": 10, "O_O_bonds": 0}, "structure_from_the_learned_potentials": {"cell_angstrom": [10.5, 10.5, 30.0], "elements": "O Si O Si O O O Si O O Si Si O O Si Si O Si O Si O O O O O O Si O O Si Si O Si O O O O O O O O O Si O Si Si Si Si O O O O O O O O Si Si O O O O Si Si O O Si O O O O Si O O Hf O Hf O O O O O O O Hf Hf O Hf O O O O O O O O O O O Hf O Hf O O O Hf Hf O Hf O Hf O O O O Hf O O O O O Hf Hf Hf O Hf O Hf O O O O O Hf Hf O Hf Hf Hf O Hf O Hf O Ba O Po Ba O O Po O Ba O O Po Po O Ba O O O O O", "tags": "10011010111001110001011000111001110010000001100101111000100010110011111012112111111111122212211122222221211122212221212122211111222121122221112211111111111111111111", "positions_angstrom": [[10.434, 3.07, 19.542], [8.084, 5.656, 6.718], [2.458, 1.23, 7.914], [0.549, 1.398, 12.206], [4.137, 6.21, 10.082], [4.621, 7.228, 5.623], [2.489, 2.972, 9.968], [8.967, 0.831, 7.302], [3.768, 7.087, 12.524], [4.121, 9.345, 11.189], [2.926, 3.209, 11.501], [7.81, 8.662, 6.919], [7.625, 8.585, 8.552], [5.184, 8.897, 13.607], [3.067, 6.271, 11.33], [5.507, 9.873, 10.546], [8.011, 5.58, 8.346], [2.859, 3.557, 5.885], [8.404, 7.239, 6.391], [9.898, 1.233, 17.412], [5.014, 1.647, 7.36], [0.216, 7.713, 18.754], [9.797, 2.342, 11.711], [6.356, 9.006, 6.287], [0.539, 3.223, 8.082], [4.599, 8.04, 8.086], [5.891, 2.285, 11.19], [9.116, 4.464, 10.426], [2.574, 9.315, 13.503], [5.016, 5.669, 6.037], [3.93, 6.607, 8.512], [6.622, 8.741, 10.891], [1.235, 7.389, 9.325], [2.744, 4.782, 11.848], [9.648, 1.973, 6.353], [4.716, 5.544, 7.614], [0.8, 0.453, 10.884], [10.43, 6.488, 9.07], [6.643, 5.344, 5.953], [5.637, 10.237, 8.876], [2.336, 6.854, 8.27], [2.965, 3.714, 7.496], [6.07, 1.26, 8.507], [7.178, 3.11, 11.703], [3.818, 8.76, 12.744], [10.417, 3.417, 6.563], [4.815, 8.59, 6.557], [6.334, 8.637, 14.741], [9.85, 0.458, 8.596], [9.236, 9.362, 10.554], [8.862, 4.465, 13.069], [5.966, 0.685, 11.413], [1.744, 7.049, 10.832], [3.967, 4.629, 5.29], [7.546, 1.38, 7.86], [0.984, 8.976, 9.162], [7.994, 8.442, 10.102], [3.644, 0.997, 6.772], [3.87, 9.921, 6.342], [9.304, 4.615, 6.333], [4.503, 2.885, 11.785], [1.226, 3.705, 5.581], [9.038, 5.809, 9.568], [8.771, 3.567, 11.745], [8.76, 9.914, 6.514], [3.258, 1.998, 5.525], [10.49, 10.101, 9.795], [8.327, 6.914, 10.541], [5.883, 2.432, 9.588], [1.937, 2.315, 12.405], [6.622, 2.392, 18.969], [2.073, 2.758, 8.448], [1.863, 9.277, 16.894], [3.3, 9.148, 22.889], [6.858, 1.096, 20.518], [8.393, 2.536, 21.059], [1.548, 8.034, 23.174], [5.006, 2.524, 20.98], [1.573, 0.033, 20.613], [6.66, 7.653, 18.981], [1.481, 7.84, 21.062], [3.672, 4.918, 19.827], [6.882, 10.074, 15.214], [1.762, 2.532, 21.073], [3.34, 1.182, 20.532], [3.058, 6.627, 20.624], [6.598, 4.859, 19.544], [10.299, 0.12, 24.277], [8.547, 4.218, 24.703], [5.046, 4.218, 24.71], [5.014, 4.838, 17.321], [8.55, 1.412, 24.652], [1.55, 9.472, 24.701], [5.188, 10.382, 20.861], [0.291, 1.884, 16.234], [5.624, 7.8, 16.006], [10.298, 9.148, 22.888], [8.547, 9.47, 24.703], [5.048, 6.661, 24.653], [3.3, 5.368, 24.279], [10.295, 1.371, 22.692], [3.3, 0.117, 24.28], [1.545, 6.662, 24.646], [3.315, 7.787, 18.965], [1.544, 1.414, 24.649], [10.433, 1.264, 20.554], [1.756, 3.91, 19.288], [1.349, 5.36, 20.618], [6.798, 0.118, 24.279], [3.301, 3.898, 22.888], [8.546, 2.782, 23.177], [8.564, 7.807, 20.981], [6.794, 3.899, 22.889], [3.3, 1.371, 22.697], [5.049, 9.469, 24.706], [10.254, 6.235, 17.116], [6.793, 6.622, 22.697], [8.667, 0.179, 20.332], [6.796, 9.15, 22.887], [3.253, 2.523, 18.877], [10.298, 6.62, 22.693], [8.547, 8.033, 23.177], [6.797, 5.367, 24.281], [1.703, 9.269, 18.802], [5.025, 7.545, 21.0], [10.189, 6.53, 20.518], [8.631, 7.634, 16.867], [8.442, 3.754, 19.43], [1.551, 4.22, 24.703], [3.299, 6.621, 22.695], [5.052, 1.412, 24.655], [8.815, 2.358, 17.827], [8.549, 6.659, 24.647], [5.008, 3.665, 18.993], [7.032, 6.458, 20.655], [10.299, 3.896, 22.888], [5.048, 8.031, 23.178], [1.55, 2.782, 23.175], [10.299, 5.368, 24.276], [1.386, 5.078, 17.699], [5.033, 9.005, 19.416], [6.568, 10.176, 18.568], [5.047, 2.781, 23.18], [6.797, 1.373, 22.695], [2.593, 0.7, 15.334], [0.227, 0.745, 13.595], [8.388, 8.946, 18.466], [9.895, 8.95, 14.67], [4.9, 1.676, 16.024], [9.002, 4.815, 16.152], [6.756, 1.236, 16.458], [0.332, 0.558, 18.574], [3.02, 6.864, 16.194], [0.646, 6.874, 15.525], [9.32, 5.52, 18.846], [9.6, 3.321, 14.914], [6.577, 5.885, 16.428], [5.862, 5.266, 14.73], [6.56, 6.037, 12.543], [8.614, 5.223, 21.089], [3.538, 10.317, 18.946], [7.518, 7.784, 14.087], [9.029, 10.414, 16.899], [7.85, 2.363, 14.942]]}, "structure_after_r2SCAN": {"cell_angstrom": [10.5, 10.5, 30.0], "elements": "O Si O Si O O O Si O O Si Si O O Si Si O Si O Si O O O O O O Si O O Si Si O Si O O O O O O O O O Si O Si Si Si Si O O O O O O O O Si Si O O O O Si Si O O Si O O O O Si O O Hf O Hf O O O O O O O Hf Hf O Hf O O O O O O O O O O O Hf O Hf O O O Hf Hf O Hf O Hf O O O O Hf O O O O O Hf Hf Hf O Hf O Hf O O O O O Hf Hf O Hf Hf Hf O Hf O Hf O Ba O Po Ba O O Po O Ba O O Po Po O Ba O O O O O", "tags": "10011010111001110001011000111001110010000001100101111000100010110011111012112111111111122212211122222221211122212221212122211111222121122221112211111111111111111111", "positions_angstrom": [[10.495, 3.296, 19.525], [8.084, 5.656, 6.718], [2.458, 1.23, 7.914], [0.556, 1.434, 12.206], [4.137, 6.23, 10.083], [4.621, 7.228, 5.623], [2.493, 3.006, 9.957], [8.967, 0.831, 7.302], [3.762, 7.144, 12.528], [4.132, 9.375, 11.181], [2.936, 3.242, 11.492], [7.81, 8.662, 6.919], [7.625, 8.585, 8.552], [5.246, 8.932, 13.563], [3.077, 6.308, 11.342], [5.523, 9.892, 10.552], [8.011, 5.58, 8.346], [2.859, 3.557, 5.885], [8.404, 7.239, 6.391], [9.96, 1.394, 17.366], [5.014, 1.647, 7.36], [0.234, 7.925, 18.722], [9.799, 2.376, 11.729], [6.356, 9.006, 6.287], [0.539, 3.223, 8.082], [4.599, 8.04, 8.086], [5.91, 2.31, 11.181], [9.127, 4.453, 10.397], [2.636, 9.414, 13.521], [5.016, 5.669, 6.037], [3.93, 6.607, 8.512], [6.637, 8.76, 10.894], [1.236, 7.389, 9.327], [2.769, 4.813, 11.858], [9.648, 1.973, 6.353], [4.716, 5.544, 7.614], [0.795, 0.488, 10.874], [10.43, 6.488, 9.07], [6.643, 5.344, 5.953], [5.637, 10.237, 8.876], [2.336, 6.854, 8.27], [2.965, 3.714, 7.496], [6.07, 1.26, 8.507], [7.186, 3.137, 11.703], [3.851, 8.816, 12.753], [10.417, 3.417, 6.563], [4.815, 8.59, 6.557], [6.384, 8.769, 14.743], [9.85, 0.458, 8.596], [9.243, 9.367, 10.547], [8.881, 4.55, 13.034], [5.997, 0.708, 11.401], [1.742, 7.057, 10.833], [3.967, 4.629, 5.29], [7.546, 1.38, 7.86], [0.984, 8.976, 9.162], [8.0, 8.447, 10.102], [3.644, 0.997, 6.772], [3.87, 9.921, 6.342], [9.304, 4.615, 6.333], [4.508, 2.896, 11.754], [1.226, 3.705, 5.581], [9.039, 5.81, 9.57], [8.776, 3.604, 11.751], [8.76, 9.914, 6.514], [3.258, 1.998, 5.525], [10.498, 10.11, 9.798], [8.333, 6.918, 10.537], [5.897, 2.445, 9.575], [1.94, 2.355, 12.386], [6.678, 2.568, 18.895], [2.073, 2.758, 8.448], [1.902, 9.423, 16.896], [3.379, 9.364, 22.844], [6.922, 1.298, 20.483], [8.454, 2.732, 21.004], [1.626, 8.25, 23.129], [5.089, 2.72, 20.926], [1.628, 0.244, 20.591], [6.745, 7.832, 18.938], [1.563, 8.057, 20.988], [3.737, 5.092, 19.842], [6.856, 10.237, 15.195], [1.832, 2.734, 21.026], [3.405, 1.373, 20.504], [3.14, 6.821, 20.593], [6.656, 5.027, 19.554], [10.377, 0.337, 24.232], [8.626, 4.434, 24.658], [5.124, 4.434, 24.666], [5.044, 5.093, 17.35], [8.628, 1.629, 24.607], [1.629, 9.688, 24.656], [5.269, 10.575, 20.812], [0.339, 2.072, 16.18], [5.671, 7.961, 16.022], [10.376, 9.364, 22.843], [8.625, 9.686, 24.658], [5.126, 6.877, 24.608], [3.378, 5.584, 24.234], [10.374, 1.587, 22.648], [3.379, 0.334, 24.235], [1.624, 6.878, 24.601], [3.392, 7.961, 18.915], [1.622, 1.63, 24.605], [10.493, 1.478, 20.514], [1.833, 4.105, 19.292], [1.42, 5.573, 20.589], [6.877, 0.335, 24.234], [3.379, 4.114, 22.843], [8.625, 2.999, 23.132], [8.638, 8.019, 20.902], [6.873, 4.115, 22.845], [3.378, 1.588, 22.652], [5.127, 9.685, 24.662], [10.29, 6.41, 17.092], [6.871, 6.838, 22.652], [8.735, 0.366, 20.257], [6.874, 9.366, 22.842], [3.319, 2.711, 18.849], [10.376, 6.837, 22.648], [8.625, 8.25, 23.132], [6.875, 5.583, 24.236], [1.774, 9.445, 18.817], [5.103, 7.754, 20.952], [10.26, 6.723, 20.497], [8.702, 7.81, 16.847], [8.508, 3.949, 19.382], [1.629, 4.436, 24.658], [3.378, 6.838, 22.651], [5.13, 1.628, 24.61], [8.891, 2.523, 17.807], [8.628, 6.876, 24.602], [5.063, 3.848, 18.989], [7.107, 6.645, 20.617], [10.378, 4.112, 22.843], [5.126, 8.247, 23.133], [1.628, 2.999, 23.131], [10.378, 5.584, 24.231], [1.429, 5.274, 17.701], [5.108, 9.192, 19.371], [6.638, 10.353, 18.504], [5.126, 2.997, 23.135], [6.875, 1.589, 22.65], [2.647, 0.829, 15.377], [0.262, 0.783, 13.593], [8.488, 9.115, 18.462], [9.942, 9.055, 14.68], [4.947, 1.827, 16.083], [9.046, 4.957, 16.162], [6.79, 1.365, 16.496], [0.406, 0.755, 18.537], [3.064, 7.007, 16.213], [0.686, 6.962, 15.471], [9.314, 5.746, 18.814], [9.635, 3.484, 14.926], [6.624, 6.08, 16.468], [5.948, 5.408, 14.784], [6.595, 6.137, 12.606], [8.701, 5.424, 21.068], [3.595, 10.5, 18.925], [7.573, 7.905, 14.11], [9.103, 10.574, 16.871], [7.938, 2.498, 14.954]]}, "run_times": ["melt and quench of 2 cells with the learned potential PET-MAD, 64 runs (164 atoms): 2,503 to 6,316 s each on 4 vCPUs (AMD EPYC, Intel Xeon).", "r²SCAN relaxation, 127 runs (164 atoms): 469 to 2,619 s each on 16 vCPUs (AMD EPYC, Intel Xeon).", "HSE06 single point, 4 runs (164 atoms): 750 to 1,124 s each on 16 vCPUs (AMD EPYC, Intel Xeon)."]}